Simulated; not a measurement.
{"property": "core-level binding energies and their shifts (XPS)", "surface": "bare monoclinic HfO₂(001)", "species": "N2H4 (hydrazine), adsorbed whole. 2 of its N are each bonded to 1 Hf of the surface. It donates 1 hydrogen bond.", "structure_from": "r²SCAN+rVV10 in our DFT code relaxed it, after a search with a learned potential. It's the lowest structure found in which the adsorbate stays whole, and its reactions, which may lead lower, weren't searched for. In that functional it lies at -2.13 eV from the clean slab and the free adsorbate.", "series": ["Core levels after adsorption of N2H4 on monoclinic HfO₂(001), changing how the surface is ended"], "slab": "The slab was cut from the bulk crystal, with 4 trilayers, of which the lowest is held. Its back is bare and relaxed. Here its cell has 64 O, 32 Hf, 2 N and 4 H in all, on 1.06 nm², which makes 0.95 of the added species per nm². The clean face is metastable, as a rearranged form of a slab of 96 atoms lies about 0.4 eV lower in r²SCAN+rVV10.", "definition": "A binding energy is the energy that takes one electron out of that atom's core shell, with the other electrons relaxed and the nuclei held, as in the main line of an X-ray photoelectron spectrum (XPS). It counts from the clean face's vacuum level, with the substrate's own lines held where they are on the clean face, as spectra are aligned in practice. A measured spectrum counts from the sample's Fermi level, and so lies several eV lower, so it's the distances between the lines here, the substrate's included, that compare with one. A shift is this line less the other, so that a positive one is a higher binding energy. Its initial-state part is the change in the depth of the shell's Kohn–Sham level without a hole, and its final-state part is the rest, which is negative where the hole is better screened. Satellites, multiplets and vibrations are left out.", "method": "Plane-wave PAW DFT in VASP 6.6.1, in r²SCAN, HSE06 and PBEsol, all on that one structure, with a cutoff of 450 eV, real-space projectors, Gaussian smearing of 0.05 eV, the Γ point, and the Coulomb kernel cut off across the vacuum. The PAW files are O, Hf_sv_GW, N_GW and H. Each energy is the difference of two self-consistent total energies, with and without the hole (ΔSCF). The hole is spherical and has no spin, and the rest of the core is frozen. The runs have no spin. The electron leaves the slab. Our own classical correction turns the thin slab, with a hole in every cell, into a thick solid with one hole. It treats the hole as a charge in a layered dielectric (after Komsa and Pasquarello, Phys. Rev. Lett. 110, 095505, 2013), whose permittivity is the slab's own answer to a field in r²SCAN. With a hole the bands' fillings are held, with few or no empty bands, so VASP's warnings of too few bands and of their order are expected. The energy is minimised until a step gains under 3 meV, or for at most 16 steps (twice, if those still gain over 30), in PBEsol from the ground state's orbitals, and then in each other functional from the last one's. That aims at the state which grows out of the ground state, though where the hole pulls an empty level down, electrons can drift into it. Charges are Bader's, from critic2, and count the hole's own. They're only a rough guide to a shift, since a hole makes its atom's basin swell, and the border between two atoms of one element moves easily. So a species' gain of Bader electrons overstates what the hole draws from the slab, most of all where its atom is bonded to the surface. A bond here is a distance within about 0.4 Å of the sum of two covalent radii.", "scale": "The calculation gives only differences, so each functional is made to match one measured line of each element, which no shift depends on: N 1s at 405.52 eV in NH3 gas (as given by Jana and Herbert, 2023); Hf 4f7/2 at 14.2 eV from the Fermi level in hafnium (as given by the X-Ray Data Booklet), with HSE06 made to match r²SCAN on HfCl4 gas instead; O 1s at 539.9 eV in H2O gas (as given by Ozaki et al., 2016). ", "known_errors": "Our lab check was on OH, water and small molecules on oxides, half of them on TiO₂. r²SCAN missed 14 measured shifts between two lines of one element in one sample by 0.30 eV on average, or 11% of their mean size (HSE06 by 0.31 eV and PBEsol by 0.29 eV), and by 1.1 at most, and had the right sign in 14 of the 14 of 0.2 eV or more. It missed 4 distances between lines of unlike elements by 0.34 eV on average, or 0.16% (HSE06 by 0.26 eV and PBEsol by 0.53 eV), and by 0.5 at most. That met our own marks. It had no case like this one, with such a species on this sort of substrate, so these values' errors may be larger. A transition metal's own line in a compound is less sure: r²SCAN missed 6 measured shifts of Ti, Cr, Fe and Co between gases by 0.45 eV on average, or 18% (HSE06 by 0.30 eV). The scale of Hf is set in a metallic crystal, and carries over to other materials less well. On such scales r²SCAN's binding energies of gases were off from measurements by -0.1 to +0.1 eV for Sn, -1.2 to -0.3 eV for Ti, -1.1 to -0.3 eV for Cr, +0.3 to +0.4 eV for Fe and +0.2 to +0.9 eV for Co (at most 0.3%), and no other element was tested. A distance between such a line and another element's has that error too, and shifts between like compounds should be surer. On the molecules by which we chose the PAW files, r²SCAN's shifts differed on average from those of all-electron PySCF, whose whole core relaxes, by 0.04 eV for N (1%; 8 molecules; 0.02 eV in the final-state part alone), 0.04 eV for Hf (2%; 3 molecules; 0.25 eV in the final-state part alone) and 0.03 eV for O (2%; 8 molecules; 0.05 eV in the final-state part alone). In tests on a few insulators and semiconductors, a line moved by 0.03 eV on average and 0.16 at most with the holes twice as far apart, at the same coverage (21 holes, in PBEsol); by 0.03 eV on average and 0.10 at most with a thicker slab (9 holes, in PBEsol); by 0.01 eV on average and 0.08 at most with a finer k-mesh (15 holes, in PBEsol); by 0.03 eV on average and 0.13 at most with a cutoff of 600 eV and exact projectors (9 holes, in r²SCAN). Between our thin slabs of one compound, the distance of the substrate's own lines from each other varies by up to about 0.4 eV (0.7 in SrTiO₃). No shift of a surface species from a free molecule was checked against measurements, and such a one also has the error of the face's vacuum level. The lines are for this coverage, and include the field of the species in the other cells. In three PBEsol tests outside metals, a quarter of the coverage moved a line by 0.14 to 0.37 eV, or 14 to 27% of the species' change to the vacuum level. A line also depends on its structure: bonds 0.02 Å shorter moved one molecule's Hf 4f by 0.22 eV.", "substrate": {"about": "Its own lines are of a hole on one atom near the clean slab's middle, which is only 5 Å under its outermost atoms, moved by their initial-state shifts to the mean of that element's atoms there.", "binding_energy_eV": {"Hf 4f7/2": {"r²SCAN": 22.11, "HSE06": 22.1, "PBEsol": 21.76}, "O 1s": {"r²SCAN": 536.05, "HSE06": 536.04, "PBEsol": 536.18}}, "standard_deviation_of_those_atoms'_levels_in_r²SCAN_eV": {"Hf": 0.02, "O": 0.19}, "electronic_permittivity_in_the_slab's_middle_in_r²SCAN": 4.2, "change_of_the_vacuum_level_from_the_clean_face's_in_r²SCAN_eV": -1.27}, "lines": [{"line": "N 1s", "atom": "N1", "which_is": "N in N2H4, bonded to 2 H and N, and to Hf of the surface", "atoms_like_it_with_itself": 2, "bond_lengths_ang": {"H": [1.02, 1.02], "N": [1.43], "surface Hf": [2.4]}, "hydrogen_bonds": ["donated to O, 2.10 Å from the H"], "height_over_the_clean_face's_outermost_heavy_atom_ang": 1.1, "binding_energy_eV": {"r²SCAN": 407.01, "HSE06": 407.09, "PBEsol": 406.96}, "shifts": [{"from": "free N2H4's N bonded to 2 H and N", "eV": {"r²SCAN": 1.05, "HSE06": 1.1, "PBEsol": 0.96}, "initial-state_part_in_r²SCAN_eV": 2.99, "final-state_part_in_r²SCAN_eV": -1.94}], "in_r²SCAN": {"bader_charge_without_and_with_the_hole_e": [-0.86, -1.0], "species'_gain_of_bader_electrons_with_the_hole": 0.24, "range_of_the_like_atoms'_initial-state_shifts_from_this_one_eV": [0.0, 0.22], "correction_for_the_hole's_images_already_included_eV": 3.15}}, {"line": "Hf 4f7/2", "atom": "Hf2", "which_is": "surface Hf bonded to 6 O, and to N of the species", "atoms_like_it_with_itself": 1, "bond_lengths_ang": {"O": [2.02, 2.04, 2.1, 2.13, 2.17, 2.8], "species N": [2.4]}, "height_over_the_clean_face's_outermost_heavy_atom_ang": -1.0, "binding_energy_eV": {"r²SCAN": 22.21, "HSE06": 22.21, "PBEsol": 21.86}, "shifts": [{"from": "the substrate's own line", "eV": {"r²SCAN": 0.1, "HSE06": 0.1, "PBEsol": 0.1}, "initial-state_part_in_r²SCAN_eV": -0.03, "final-state_part_in_r²SCAN_eV": 0.13}], "in_r²SCAN": {"bader_charge_without_and_with_the_hole_e": [2.61, 2.73], "correction_for_the_hole's_images_already_included_eV": 2.86}}, {"line": "Hf 4f7/2", "atom": "Hf3", "which_is": "surface Hf bonded to 5 O, and to N of the species", "atoms_like_it_with_itself": 1, "bond_lengths_ang": {"O": [1.97, 2.03, 2.03, 2.15, 2.42], "species N": [2.34]}, "height_over_the_clean_face's_outermost_heavy_atom_ang": -0.8, "binding_energy_eV": {"r²SCAN": 22.26, "HSE06": 22.27, "PBEsol": 21.91}, "shifts": [{"from": "the substrate's own line", "eV": {"r²SCAN": 0.15, "HSE06": 0.17, "PBEsol": 0.16}, "initial-state_part_in_r²SCAN_eV": -0.01, "final-state_part_in_r²SCAN_eV": 0.16}], "in_r²SCAN": {"bader_charge_without_and_with_the_hole_e": [2.59, 2.71], "correction_for_the_hole's_images_already_included_eV": 2.87}}], "agreement_of_the_functionals": {"shifts_whose_sign_they_agree_on": 2, "shifts_whose_sign_they_disagree_on": 0, "other_shifts_within_0.1_eV_of_zero_in_one_or_more": 1, "their_mean_span": "0.05 eV, or 12% of the shifts' mean size"}, "clean_face's_top_atoms'_binding_energies_in_r²SCAN_eV": ["Hf bonded to 5 O, 0.9 Å deep: 22.14", "Hf bonded to 6 O, 1.1 Å deep: 21.97"], "structure": {"about": "In Å, with z along the outward normal. The atoms with lines are numbered, and the rest of the species and the slab's nearest atoms follow.", "cell_ang": [[10.179, 0.0, 0.0], [0.0, 10.368, 0.0], [0.0, 0.0, 22.0]], "atoms": ["N1 0.00 0.00 0.00", "Hf2 -0.71 -1.09 -2.02", "Hf3 1.88 1.30 -1.89", "N 1.42 0.12 0.08", "H 1.75 0.48 0.97", "H 1.81 -0.82 -0.06", "H -0.38 0.95 -0.04", "H -0.40 -0.51 0.78", "O 2.98 2.72 -2.68", "O -2.02 -2.48 -2.69", "O 0.96 -0.16 -2.96", "O 0.51 2.56 -1.06", "O -2.18 0.12 -1.28", "O 0.49 -2.51 -1.04", "O 3.63 0.16 -1.41", "O -1.37 -0.39 -3.96", "O 0.61 2.38 -3.64", "O 0.67 -2.87 -3.67", "O 3.00 -2.50 -2.69", "O 3.70 -0.49 -4.09", "Hf -2.93 -1.63 -4.52", "Hf 2.10 3.51 -4.51", "Hf 1.68 -3.77 -1.98", "Hf -0.17 0.93 -4.87", "Hf -0.61 3.85 -2.18", "Hf 4.60 -1.35 -2.25"]}, "run_times": ["the ground state of a slab in VASP, in PBEsol and then r²SCAN and then HSE06, with its answer to a field (102 atoms): 1,774 s on 16 vCPUs (AMD EPYC).", "a core hole of a slab in VASP, in PBEsol and then r²SCAN and then HSE06, 3 runs (102 atoms): 1,071 to 1,163 s each on 16 vCPUs (AMD EPYC, Intel Xeon)."]}